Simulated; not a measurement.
{"material": "amorphous Sn₄₄In₃₉Ga₁₇ oxide", "nominal_atomic_percent": {"Ga": 6.25, "In": 14.34, "O": 63.24, "Sn": 16.18}, "how_its_cells_were_made": "The learned potential PET-MAD-S 1.6 cooled 6 melts of about 99 atoms (starting temperature 3200 to 4000 K) at 71 to 89 K/ps, with its pressure corrected to DFT's, to 45% of their starting temperature, and then to 300 K in a few ps. VASP, in r²SCAN+rVV10 without spin, then relaxed each glass's atoms and volume at 0 K. Springs kept the hot anions from pairing. So fast a quench leaves more disorder than a real glass has, and the composition may really crystallise or unmix.", "cell": "Number 2 of 6. One cell's values scatter about the glass's.", "atoms_in_the_cell": {"Ga": 6, "In": 14, "O": 62, "Sn": 16}, "structure": {"method": "A learned potential's quench, last relaxed in r²SCAN+rVV10 by our DFT code.", "cubic_cell_side_angstrom": 10.926, "positions_angstrom": {"Ga": [[10.92, 0.57, 6.95], [0.17, 1.54, 2.14], [6.95, 10.15, 10.54], [2.83, 4.77, 6.0], [1.57, 9.38, 5.4], [2.65, 0.78, 8.99]], "In": [[4.29, 4.02, 0.22], [2.36, 4.42, 2.91], [7.89, 4.62, 5.82], [2.39, 3.63, 8.66], [8.89, 9.88, 2.44], [7.22, 7.43, 8.03], [9.55, 7.91, 10.84], [10.36, 5.62, 8.5], [2.46, 6.57, 0.34], [0.79, 7.49, 2.8], [4.34, 9.7, 6.66], [5.68, 9.9, 3.73], [8.52, 6.3, 3.09], [5.25, 6.53, 5.18]], "O": [[10.28, 3.88, 9.86], [8.78, 6.87, 9.22], [10.8, 9.94, 5.95], [7.89, 7.45, 1.35], [1.41, 4.64, 4.81], [0.23, 6.4, 10.59], [6.58, 2.94, 5.22], [10.65, 8.83, 1.63], [4.14, 3.37, 2.18], [6.0, 6.42, 9.59], [2.58, 8.66, 1.12], [1.17, 4.73, 7.38], [9.59, 0.71, 8.25], [4.08, 4.88, 4.47], [8.23, 1.79, 10.41], [3.93, 2.36, 9.73], [3.75, 6.17, 6.74], [6.47, 2.24, 7.76], [0.03, 0.76, 0.37], [2.45, 6.44, 2.49], [6.6, 5.96, 6.69], [2.83, 10.75, 10.57], [7.12, 2.74, 2.64], [5.32, 8.27, 7.78], [7.31, 0.06, 3.32], [0.22, 9.09, 9.96], [5.45, 8.65, 2.03], [8.81, 8.39, 3.87], [4.26, 0.06, 2.53], [5.97, 0.1, 5.96], [10.5, 5.84, 2.51], [4.27, 2.04, 4.5], [0.74, 1.97, 6.11], [0.69, 7.93, 4.73], [6.78, 10.8, 8.84], [1.4, 10.92, 2.42], [8.81, 0.99, 5.83], [1.54, 2.46, 3.07], [4.91, 8.51, 4.96], [5.72, 0.47, 0.24], [9.2, 6.23, 5.23], [10.01, 2.94, 1.48], [8.22, 9.0, 6.88], [6.67, 5.41, 3.83], [8.53, 9.8, 0.33], [9.28, 3.47, 4.53], [6.23, 3.41, 10.76], [1.24, 2.03, 9.16], [5.55, 8.87, 10.46], [9.73, 0.79, 3.1], [2.84, 10.61, 5.01], [4.02, 0.6, 7.73], [1.37, 10.65, 8.05], [8.52, 5.03, 1.0], [2.72, 7.72, 9.4], [1.76, 4.42, 0.8], [9.44, 4.21, 7.18], [10.81, 7.48, 7.43], [4.56, 6.0, 0.97], [2.53, 8.62, 6.78], [3.37, 5.19, 9.6], [3.6, 3.33, 6.93]], "Sn": [[7.96, 3.18, 0.88], [4.27, 6.74, 8.55], [10.63, 4.75, 0.79], [8.24, 1.74, 4.09], [2.82, 0.99, 3.52], [7.74, 0.08, 7.15], [10.19, 1.85, 9.79], [1.13, 10.0, 0.6], [6.06, 7.2, 0.62], [9.74, 8.13, 5.69], [5.94, 1.76, 9.6], [4.27, 9.88, 0.84], [4.99, 1.94, 6.41], [5.49, 3.63, 3.62], [10.87, 3.73, 5.84], [1.25, 8.65, 8.33]]}}, "density": {"method": "The volume that VASP's r²SCAN+rVV10 gave after the learned potential's quench.", "known_error": "It was 4% from the measured density (root mean square) in 45 oxide glasses and dense films.", "g_per_cm3": 6.26}, "thermal_conductivity": {"method": "Calculated by the harmonic theory of Allen and Feldman, in r²SCAN+rVV10 without spin, by our plane-wave PAW DFT code. That relaxed the cell's atoms again at its volume, to 0.003 eV/Å, and found its force constants by perturbation theory, at 500 eV and Γ. They were interpolated to 4×4×4 wavevectors, with the long-ranged forces of the Born charges. A mode's diffusivity sums its couplings to the others by the heat flux, and we gave that sum's delta function a Gaussian's standard deviation of 1.1 meV, which is four spacings of the lower half of the modes. The modes have Bose–Einstein statistics, and the structure is frozen at every temperature. Anharmonicity, the long free paths of sound waves, any electrons' heat and a film's interfaces are left out.", "known_error": "It usually reads low, and it failed its check on films. For about 55 bulk oxide glasses at room temperature, it gave a median 0.8 of the measured value, and 0.65 to 1.1 for eight in ten. About a quarter of those were measured as diffusivities, which we multiplied by our own heat capacities. For 19 oxide and nitride films the median was 0.8 too, but that range was 0.5 to 1.6, and it predicted the changes between one laboratory's films no better than assuming none. In–Zn and In–Ga–Zn oxides read 0.45 to 0.75, and no oxide of Hf or Zr could be checked. Other temperatures are nearly unchecked, and the cold values can be much lower still, as Si₃N₄'s was at 100 K.", "at_300_k_w_per_m_k": 0.739, "along_x_y_and_z_at_300_k_w_per_m_k": [0.753, 0.719, 0.745], "by_temperature_w_per_m_k": {"100 K": 0.416, "150 K": 0.544, "200 K": 0.633, "250 K": 0.696, "300 K": 0.739, "400 K": 0.793, "500 K": 0.822, "600 K": 0.839}}, "dielectric_response": {"method": "Perturbation theory in r²SCAN+rVV10 by our DFT code, on a shifted 2×2×2 mesh, with the ions' part from the harmonic modes at Γ. One soft mode can dominate that part in a cell.", "known_error": "These weren't themselves checked against measurements. In 356 oxide cells both constants were a median 2% above those of a method in VASP, whose static constant erred by about 25% against measured oxides. That one was 1.6 to 1.8 times too high for five of nine films with much La or Zr, and only 0.4 to 0.6 of the four highest measured constants, those of Nb₂O₅, SrTa₂O₆, LaLuO₃ and a bismuth borate.", "electronic_dielectric_constant": 4.12, "static_dielectric_constant": 12.8, "mean_born_charges_e": {"Ga": 2.96, "In": 3.28, "O": -2.06, "Sn": 4.0}}, "run_times": ["r²SCAN+rVV10 relaxation, perturbation theory with a field and Allen–Feldman sums in our DFT code (98 atoms): 587 s on 16 vCPUs (AMD EPYC)."]}